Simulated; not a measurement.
{"formula": "Ca6AuZn", "space_group": "I4/mmm", "property": "electric field gradients and quadrupole couplings", "method": {"name": "r²SCAN", "program": "dft", "known_error": "In our tests on 74 crystals, 83 quadrupole couplings of various elements lay typically 10% from the measured ones, and within 25% four times in five, though small ones can be far off."}, "notes": ["The gradients are for atoms at rest. Vzz is the tensor's principal value of largest size. A coupling is the size of eQVzz/h, for the isotope's tabulated quadrupole moment Q (Stone, IAEA, INDC(NDS)-0833, 2021). A site's number counts its element's sites in the structure's order. The gradients are calculated with harder PAW data than usual, which can change the gradients at elements other than Au by about a tenth.", "Spin–orbit coupling is left out, which can move the gradients at and beside Au. In our tests it moved some heavy elements' by next to nothing, and Bi's in Bi₂Se₃ by over half."], "caution": "Some of these results are doubtful; see the notes after them.", "values": {"sites": {"Ca1": {"Vzz_1e21_V_per_m2": -0.4, "asymmetry": 0.0, "isotope": "43Ca", "quadrupole_coupling_size_MHz": 0.394, "highest_NQR_line_MHz": 0.084}, "Ca2": {"Vzz_1e21_V_per_m2": -0.37, "asymmetry": 0.5, "isotope": "43Ca", "quadrupole_coupling_size_MHz": 0.368, "highest_NQR_line_MHz": 0.077}, "Zn": {"Vzz_1e21_V_per_m2": -1.17, "asymmetry": 0.0, "isotope": "67Zn", "quadrupole_coupling_size_MHz": 3.45, "highest_NQR_line_MHz": 1.03}}}, "structure": {"cell": {"a": 5.247, "c": 19.095}, "sites": [["Ca", "4e", 0, 0, 0.2515], ["Ca", "8g", 0, 0.5, 0.091], ["Au", "2a", 0, 0, 0], ["Zn", "2b", 0, 0, 0.5]], "relaxed_in": "r²SCAN", "starting_structure": "a calculated one from the Alexandria database"}, "ground_state": {"method": "r²SCAN", "program": "dft", "energy_above_hull_meV_per_atom": 43, "magnetic_order": "none"}, "notes_on_the_results": {"notes": ["At Au, a coarser mesh of k-points changes the gradient by 10%.", "By Löwdin's projections, Au's d orbitals hold 9.69 electrons, and dxy + dx²−y² − (dxz + dyz)/2 − dz² is 0.00, with z along the axis of Vzz. These counts move charge from anions to cations, so they compare only between sites with like neighbours, and to about 0.03 electron. A positive imbalance makes Vzz more positive, but uneven p orbitals, which aren't counted, often outweigh it.", "At Ca1, Ca2 and Zn, a coarser mesh of k-points may change the gradient by up to a quarter, or by 0.04 × 10²¹ V/m² where it is small."]}, "run_times": {"this_property": ["r²SCAN single point with electric field gradients (8 atoms, 1,728 k-points, 800 eV cutoff): 49 s on 16 vCPUs (AMD EPYC).", "r²SCAN single point with electric field gradients (8 atoms, 800 k-points, 800 eV cutoff): 90 s on 4 vCPUs (AMD EPYC).", "r²SCAN single point (8 atoms, 392 k-points): 19 s on 4 vCPUs (AMD EPYC).", "Together these used 20 vCPU-minutes."]}}